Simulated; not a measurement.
{"formula": "Ba2B4Se13", "space_group": "P2_1/c", "property": "electric field gradients and quadrupole couplings", "method": {"name": "r²SCAN", "program": "dft", "known_error": "In our tests on 74 crystals, 83 quadrupole couplings of various elements lay typically 10% from the measured ones, and within 25% four times in five, though small ones can be far off."}, "notes": ["The gradients are for atoms at rest. Vzz is the tensor's principal value of largest size. A coupling is the size of eQVzz/h, for the isotope's tabulated quadrupole moment Q (Stone, IAEA, INDC(NDS)-0833, 2021). A site's number counts its element's sites in the structure's order.", "The remaining notes are on the crystal's structure and ground state.", "The gap in r²SCAN is typically 20 to 30% too narrow, by our tests."], "caution": "Some of these results are doubtful; see the notes after them.", "values": {"sites": {"Ba1": {"Vzz_1e21_V_per_m2": 5.68, "asymmetry": 0.38, "isotope": "137Ba", "quadrupole_coupling_size_MHz": 32.4, "highest_NQR_line_MHz": 16.6}, "Ba2": {"Vzz_1e21_V_per_m2": 3.78, "asymmetry": 0.47, "isotope": "137Ba", "quadrupole_coupling_size_MHz": 21.6, "highest_NQR_line_MHz": 11.2}, "B1": {"Vzz_1e21_V_per_m2": 0.192, "asymmetry": 0.89, "Vzz_axis": "at 63° to its shortest bond (to Se)", "isotope": "11B", "quadrupole_coupling_size_MHz": 0.188, "highest_NQR_line_MHz": 0.106}, "B2": {"Vzz_1e21_V_per_m2": 0.136, "asymmetry": 0.56, "Vzz_axis": "towards a neighbouring Se", "isotope": "11B", "quadrupole_coupling_size_MHz": 0.134, "highest_NQR_line_MHz": 0.07}, "B3": {"Vzz_1e21_V_per_m2": -0.21, "asymmetry": 0.94, "Vzz_axis": "at 34° to its shortest bond (to Se)", "isotope": "11B", "quadrupole_coupling_size_MHz": 0.209, "highest_NQR_line_MHz": 0.119}, "B4": {"Vzz_1e21_V_per_m2": 0.199, "asymmetry": 0.77, "Vzz_axis": "towards a neighbouring Se", "isotope": "11B", "quadrupole_coupling_size_MHz": 0.195, "highest_NQR_line_MHz": 0.107}, "Se1": {"Vzz_1e21_V_per_m2": 43.8, "asymmetry": 0.86}, "Se2": {"Vzz_1e21_V_per_m2": -27.3, "asymmetry": 1.0}, "Se3": {"Vzz_1e21_V_per_m2": 49.4, "asymmetry": 0.76}, "Se4": {"Vzz_1e21_V_per_m2": -27.3, "asymmetry": 0.9}, "Se5": {"Vzz_1e21_V_per_m2": 49.3, "asymmetry": 0.78}, "Se6": {"Vzz_1e21_V_per_m2": 52.1, "asymmetry": 0.89}, "Se7": {"Vzz_1e21_V_per_m2": 47.1, "asymmetry": 0.86}, "Se8": {"Vzz_1e21_V_per_m2": 47.2, "asymmetry": 0.81}, "Se9": {"Vzz_1e21_V_per_m2": 47.9, "asymmetry": 0.74}, "Se10": {"Vzz_1e21_V_per_m2": -28.1, "asymmetry": 0.98}, "Se11": {"Vzz_1e21_V_per_m2": 52.9, "asymmetry": 0.79}, "Se12": {"Vzz_1e21_V_per_m2": 48.7, "asymmetry": 0.89}, "Se13": {"Vzz_1e21_V_per_m2": 52.1, "asymmetry": 0.86}}}, "structure": {"cell": {"a": 12.89, "b": 11.791, "c": 13.103, "beta": 103.54}, "sites": [["Ba", "4e", 0.1028, 0.1008, 0.2197], ["Ba", "4e", 0.3624, 0.5909, 0.1081], ["B", "4e", 0.0299, 0.726, 0.0876], ["B", "4e", 0.2167, 0.2204, 0.52], ["B", "4e", 0.2368, 0.7314, 0.2948], ["B", "4e", 0.4842, 0.7269, 0.3993], ["Se", "4e", 0.0395, 0.1501, 0.8381], ["Se", "4e", 0.0864, 0.1153, 0.4878], ["Se", "4e", 0.1026, 0.6823, 0.4905], ["Se", "4e", 0.1323, 0.6254, 0.1951], ["Se", "4e", 0.1655, 0.6734, 0.8915], ["Se", "4e", 0.1849, 0.1131, 0.9844], ["Se", "4e", 0.2821, 0.2061, 0.6777], ["Se", "4e", 0.2976, 0.6422, 0.7144], ["Se", "4e", 0.3107, 0.1433, 0.433], ["Se", "4e", 0.3543, 0.621, 0.3706], ["Se", "4e", 0.419, 0.1545, 0.1857], ["Se", "4e", 0.4415, 0.6087, 0.8637], ["Se", "4e", 0.4552, 0.2255, 0.9426]], "relaxed_in": "r²SCAN", "starting_structure": "a measured one from the Crystallography Open Database"}, "ground_state": {"method": "r²SCAN", "program": "dft", "energy_above_hull_meV_per_atom": 0, "magnetic_order": "none"}, "notes_on_the_results": {"notes": ["By Löwdin's projections, B1's p orbital along the axis of Vzz holds 0.78 electrons, and the two across it 0.80 each on average; B3's p orbital along the axis of Vzz holds 0.81 electrons, and the two across it 0.78 each on average; B4's p orbital along the axis of Vzz holds 0.78 electrons, and the two across it 0.81 each on average. These counts move charge from anions to cations, so they compare only between sites with like neighbours, and to about 0.03 electron. In our tests an imbalance of under 0.2 electron followed the gradient poorly.", "Where the asymmetry is near 1, Vzz's sign and axis say little."]}, "run_times": {"this_property": ["r²SCAN single point with electric field gradients (76 atoms, 24 k-points): 90 s on 16 vCPUs (AMD EPYC).", "r²SCAN single point (76 atoms, 24 k-points): 2.7 min on 16 vCPUs (AMD EPYC).", "Together these used 67 vCPU-minutes."]}}